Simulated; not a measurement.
{"formula": "Pb3Mn3(TeO6)(PO4)2", "space_group": "P321", "property": "electric field gradients and quadrupole couplings", "method": {"name": "r²SCAN+U (U = 1.7 eV on Mn)", "program": "dft", "known_error": "In our tests on 74 crystals, none a known magnet or with a U, 83 quadrupole couplings lay typically 10% from the measured ones, but small ones can be far off, and in four salts with nearly degenerate d orbitals Fe's Mössbauer splittings were mostly 1.6 to 3 times too large."}, "notes": ["The gradients are for atoms at rest. Vzz is the tensor's principal value of largest size. A coupling is the size of eQVzz/h, for the isotope's tabulated quadrupole moment Q (Stone, IAEA, INDC(NDS)-0833, 2021). A site's number counts its element's sites in the structure's order.", "Spin–orbit coupling is left out, which can move the gradients at and beside Pb and Te. In our tests it moved some heavy elements' by next to nothing, and Bi's in Bi₂Se₃ by over half.", "We haven't compared a gradient at Pb with measurement, so the known error doesn't cover it.", "The gradients are those of the magnetic state, whose order, uneven filling of the orbitals or slight distortion can give a site a gradient or an asymmetry that the structure's symmetry forbids. Where it makes a site's atoms differ, the largest is given. An NQR line leaves out the hyperfine field of that order, which would split it.", "The remaining notes are on the crystal's structure and ground state.", "In our tests on oxides, the gap in r²SCAN with a U missed measured ones by 0.5 eV on average, and was about as often too wide as too narrow.", "With spin–orbit coupling a gap in r²SCAN+U is usually too narrow, so it needn't be nearer the real one than the gap without.", "r²SCAN+U can choose the wrong magnetic order, or give one to a crystal that really has none."], "caution": "The crystal's structure or ground state is in some doubt; see the notes after the results.", "values": {"sites": {"Pb": {"Vzz_1e21_V_per_m2": -36.0, "asymmetry": 0.3}, "Mn": {"Vzz_1e21_V_per_m2": 5.03, "asymmetry": 0.74, "Vzz_axis": "at right angles to c", "isotope": "55Mn", "quadrupole_coupling_size_MHz": 40.1, "highest_NQR_line_MHz": 11.1}, "P": {"Vzz_1e21_V_per_m2": -1.94, "asymmetry": 0.0}, "Te": {"Vzz_1e21_V_per_m2": 0.93, "asymmetry": 0.09}, "O1": {"Vzz_1e21_V_per_m2": 7.5, "asymmetry": 0.0, "isotope": "17O", "quadrupole_coupling_size_MHz": 4.65, "highest_NQR_line_MHz": 1.39}, "O2": {"Vzz_1e21_V_per_m2": 9.87, "asymmetry": 0.57, "isotope": "17O", "quadrupole_coupling_size_MHz": 6.11, "highest_NQR_line_MHz": 1.74}, "O3": {"Vzz_1e21_V_per_m2": 7.94, "asymmetry": 0.45, "isotope": "17O", "quadrupole_coupling_size_MHz": 4.92, "highest_NQR_line_MHz": 1.42}}}, "structure": {"cell": {"a": 8.538, "c": 5.342}, "sites": [["Pb", "3e", 0.3981, 0, 0], ["Mn", "3f", 0.7471, 0, 0.5], ["P", "2d", "1/3", "2/3", 0.439], ["Te", "1a", 0, 0, 0], ["O", "2d", "1/3", "2/3", 0.7243], ["O", "6g", 0.0874, 0.2125, 0.7933], ["O", "6g", 0.2121, 0.7379, 0.329]], "relaxed_in": "r²SCAN+U (U = 1.7 eV on Mn)", "starting_structure": "a calculated one from the Materials Project"}, "ground_state": {"method": "r²SCAN+U", "program": "dft", "energy_above_hull_meV_per_atom": 5, "magnetic_order": "ferrimagnetic", "kind_of_order_is_decided_in_this_method": false}, "notes_on_the_results": {"notes": ["By Löwdin's projections, Mn's d orbitals hold 5.22 electrons, and dxy + dx²−y² − (dxz + dyz)/2 − dz² is +0.02, with z along the axis of Vzz. These counts move charge from anions to cations, so they compare only between sites with like neighbours, and to about 0.03 electron. A positive imbalance makes Vzz more positive, but uneven p orbitals, which aren't counted, often outweigh it.", "The remaining notes are on the crystal's structure and ground state.", "The magnetic order is undecided, since the lowest states are too close to rank with confidence.", "The gap depends on the order: in r²SCAN+U and on the same k-points, another state, with opposed spins and no net moment, has a gap that is 0.08 eV wider."]}, "run_times": {"this_property": ["r²SCAN+U single point with electric field gradients (23 atoms, 144 k-points, spin-polarised): 74 s on 16 vCPUs (AMD EPYC).", "r²SCAN+U single point (23 atoms, 144 k-points, spin-polarised): 86 s on 16 vCPUs (AMD EPYC).", "Together these used 43 vCPU-minutes."]}}